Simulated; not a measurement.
{"property": "capture of carriers at a defect's level", "host": "wurtzite GaN", "formula": "GaN", "space_group": "P6_3mc", "defect": "As on a site of N next to As on a site of N", "symbol": "As_N–As_N", "level": "(+1/0)", "series": ["Capture at the levels of As_N–As_N in wurtzite GaN", "Capture at the (+1/0) level of As_N in wurtzite GaN, alone and with a neighbouring defect"], "method": "Every value is calculated by DFT, and not measured, in our plane-wave PAW DFT code. Each is under its method's name: the screened hybrid HSE06; DD-r²SCAN, which is r²SCAN with a share of 1/ε∞ = 0.184 of unscreened exact exchange; the middle-range hybrid HISS; or plain r²SCAN, whose gap is too narrow. The cell has 156 sites, on r²SCAN's lattice, with one mean-value k-point and smooth cutoffs centred on 480 eV (HSE06 and HISS) and 510 eV (DD-r²SCAN and r²SCAN). Each charge's start came from a search of many sites, shapes and spins in r²SCAN and HSE06, on an earlier build. HSE06 relaxed those starts. To find two states that a downhill path joins, one charge's structure is then given the other charge and relaxed. Each method relaxed both states at those spins, and followed each along the line through the minima, with closed shells kept unpolarised. Lower electronic states were searched for at both minima's structures, and not at the other points. The points take a looser SCF tolerance than the default, which moved a test's energy by under 0.2 meV. Where the carrier leaves its orbital on the defect, the difference of the two curves is extended as a straight line. Levels have Kumagai and Oba's correction (Phys. Rev. B 89, 195205), and count from that method's own band edges. The ions beyond the cell are added, as a second vibration that a point charge displaces, to the relaxation energies, Huang–Rhys factors, light, barriers and cross-sections. Cross-sections follow Alkauskas, Yan and Van de Walle (Phys. Rev. B 90, 075202), on each method's anharmonic curves. All take HSE06's electron–phonon coupling with the bands within 26 meV of the edge, uncorrected for the cell's charge, and a point charge's Sommerfeld factor at HSE06's harmonic mean mass. That analysis is by our own code. There is no spin–orbit coupling, dispersion term, vibrational entropy or narrowing of the gap by vibrations.", "lab_check": {"result": "This kind missed most of the marks that were set before it was compared with measurements. Only its levels passed. The figures are HSE06's, mostly for Si, Ge and GaN, and no gate oxide or silicon nitride was checked.", "levels": "Passed in HSE06 and DD-r²SCAN, and missed in the other two. 55 of 57 were found, and missed by 0.13 eV on average (10% of the gap), and by up to 0.67. DD-r²SCAN's missed by 0.13, HISS's by 0.18 and r²SCAN's by 0.28. Differences within a host missed by 0.14 eV, which is 90% of their mean size, though those over 0.2 eV had the right sign in 93% of pairs. The only three in oxides (Ga₂O₃ and ZnO) were all about 0.4 eV too shallow (34 to 71% of their depth). HSE06's gaps of GaN and AlN are 8% too narrow, and the other hybrids' 5 to 16% too wide. Oxides' gaps may be further off.", "relaxation_energies": "Missed. 20 were too large by 0.17 eV on average (53% of the measured mean), as an offset and not a factor, and the other hybrids' were larger still. In GaN about 0.07 eV of that comes from how the measured ones are defined. Changes within a host were good to 28%, and those over 0.1 eV had the right sign in 96% of pairs. Ten phonon energies were 37% too low, largely as they leave out the ions beyond the cell.", "light": "Missed. All 16 energies were too low, by 0.45 eV on average (17%; DD-r²SCAN's missed by 12% and HISS's by 11%) and by up to 1.3 in ZnO, though changes over 0.2 eV within a host all had the right sign. Ten widths in GaN were within 11% on average, but their order was unreliable.", "cross_sections": "Missed badly. 30 of 44 got a value. The 16 that release under three times their relaxation energy were off by a median factor of 10, and by up to 10⁵. The other 14 were off by a median factor of about 6,000, and by up to 10¹⁰ or more, nearly all too low, as were all 7 at attractive centres.", "barriers": "Missed. The cross-sections' own had a value for only 11, which missed by 0.02 eV on average, or as much as their size. Of the 16 classical barriers on the curves, 8 were under 0.1 eV, and the rest were 0.12 to 2.3 eV. So a high barrier or a small cross-section here doesn't show that the real capture is slow."}, "known_error": "A random sample, of 69 levels of 25 defects, was repeated in HSE06 in a cell about twice as large, at one k-point. In gaps over 2 eV the levels moved by 0.3% of the gap on average, the relaxation energies by 1.5% of their mean and the barriers by 5% of theirs. In narrower gaps those were 1.3%, 7% and 27%, the last mostly in a few cases. Cross-sections typically moved under twofold, but at worst by over 10⁵ (in Ge). By the later, fuller set of those repeats, about one in nine distances between the minima, and one in seven Huang–Rhys factors, moved by 10% or more. Searching 26 crossings in all coordinates changed their barriers by about 20% of their mean, and lowered 5 by over 0.1 eV. In a small cell, VASP's HSE06 repeated 172 sums of the two relaxation energies to 0.3% of their mean in the wider gaps, and to 0.5% in the narrower. In one more it ended in another electronic state, and was 55% higher. A barrier that rests on an extended curve is rough. Searching 61 defects again, with three times the random moves, found a lower state at 7 of their 183 stable charges (4%).", "definitions": "Q is the mass-weighted distance along the straight line from the higher charge's minimum (x = 0) to the lower's (x = 1). A charge's relaxation energy is its energy at the other's structure above its own minimum. Its phonon energy is from the cell's curvature along Q about that minimum, and its Huang–Rhys factor counts the phonons in its relaxation. A barrier on the curves is the least classical energy at which the two states meet, with the carrier at its band's edge. Tunnelling or a crossing off the line can make a real activation energy far lower, and a repulsive centre's field adds to it. Marcus's is (released − λ)²/4λ, for the mean relaxation energy λ, where the two are within twofold. A capture is inverted if it releases more than the final charge's relaxation energy. Light's energies are vertical ones, between the level and that band's edge. They're given where they lie in the gap and both charges keep the carrier on the defect, and don't show that it glows. A width is at half height, for a Gaussian. It takes one vibration along the line for all those in the cell, and so is narrower than they would give wherever soft and stiff ones both take part. A cross-section is for direct capture by many phonons alone, into one final structure, and is the coefficient over √(3kT/m), with the density-of-states mass. It leaves out capture through excited or hydrogen-like states, other vibrations, Auger capture and light, so a real one can be far larger. The carrier is taken to be in its band, though many oxides trap holes by themselves. A host's atom between the sites, with an empty site beside it, has sometimes just swung aside by about 1 Å, with its bonds whole. A small v is a vacancy.", "band_gap_eV": {"HSE06": 3.21, "DD-r²SCAN": 3.69, "HISS": 4.06, "r²SCAN": 2.36}, "level_above_valence_band_eV": {"HSE06": 1.25, "DD-r²SCAN": 1.43, "HISS": 1.5, "r²SCAN": 0.78}, "distance_between_the_minima_u½Å": {"HSE06": 2.83, "DD-r²SCAN": 2.74, "HISS": 2.76, "r²SCAN": 2.53}, "longest_move_of_an_atom_Å": {"HSE06": 0.16, "DD-r²SCAN": 0.15, "HISS": 0.15, "r²SCAN": 0.14}, "part_of_each_relaxation_energy_from_ions_beyond_the_cell_eV": 0.14, "states": [{"charge": 1, "net_spin_μB": 1, "structure_in_HSE06": "One As lies on a 4-fold site of N, with 4 Ga at 2.28 to 2.34 Å. One As lies on a 4-fold site of N, with 4 Ga at 2.28 to 2.34 Å. Those two atoms are 3.00 Å apart.", "relaxation_energy_eV": {"HSE06": 0.54, "DD-r²SCAN": 0.54, "HISS": 0.59, "r²SCAN": 0.46}, "phonon_energy_meV": {"HSE06": 21, "DD-r²SCAN": 21, "HISS": 22, "r²SCAN": 21}, "Huang_Rhys_factor": {"HSE06": 21.0, "DD-r²SCAN": 20.0, "HISS": 21.0, "r²SCAN": 17.0}}, {"charge": 0, "net_spin_μB": 0, "structure_in_HSE06": "One As lies on a 4-fold site of N, with 4 Ga at 2.24 to 2.27 Å. One As lies on a 4-fold site of N, with 4 Ga at 2.25 to 2.27 Å. Those two atoms are 3.30 Å apart.", "relaxation_energy_eV": {"HSE06": 0.64, "DD-r²SCAN": 0.65, "HISS": 0.69, "r²SCAN": 0.55}, "phonon_energy_meV": {"HSE06": 23, "DD-r²SCAN": 24, "HISS": 25, "r²SCAN": 23}, "Huang_Rhys_factor": {"HSE06": 23.0, "DD-r²SCAN": 23.0, "HISS": 24.0, "r²SCAN": 19.0}}], "electron_capture": {"reaction": "As_N–As_N(+1) + e⁻ → As_N–As_N(0)", "centre": "attractive", "energy_released_eV": {"HSE06": 1.96, "DD-r²SCAN": 2.26, "HISS": 2.55, "r²SCAN": 1.59}, "Marcus's_barrier_eV": {"HSE06": 0.8, "DD-r²SCAN": 1.16, "HISS": 1.44, "r²SCAN": 0.58}, "emitted_light_eV": {"HSE06": 1.32, "DD-r²SCAN": 1.61, "HISS": 1.87, "r²SCAN": 1.03}, "its_width_at_0_K_eV": {"HSE06": 0.38, "DD-r²SCAN": 0.38, "HISS": 0.39, "r²SCAN": 0.36}, "absorbed_light_that_frees_the_carrier_eV": {"HSE06": 2.5, "DD-r²SCAN": 2.8, "HISS": 3.14, "r²SCAN": 2.04}, "doubts_on_the_cross_section": "In HSE06 the capture releases over three times its relaxation energy, where one vibration gives far too little, and other routes usually take over. The coupling along the line is very weak, as it is where symmetry forbids it, so other vibrations, or a band just past the edge, may carry the capture. An attractive centre often captures much faster through its hydrogen-like states.", "direct_multiphonon_cross_section_at_300_K_cm²": {"HSE06": 3.6e-23, "DD-r²SCAN": "under 1e-24", "HISS": "under 1e-24", "r²SCAN": 2.2e-21}, "in_HSE06": {"coupling_eV_per_u½Å": 0.0005, "coupling_taken_at": "As_N–As_N(0)", "Sommerfeld_factor_at_300_K": 7.4, "coefficient_at_300_K_cm³_per_s": 9.3e-16, "cross_section_cm²": {"150 K": 2.4e-24, "450 K": 3.7e-22}, "its_activation_energy_near_300_K_eV": 0.14}}, "hole_capture": {"reaction": "As_N–As_N(0) + h⁺ → As_N–As_N(+1)", "centre": "neutral", "energy_released_eV": {"HSE06": 1.25, "DD-r²SCAN": 1.43, "HISS": 1.5, "r²SCAN": 0.78}, "barrier_rests_on_an_extended_curve_in": "HSE06 and DD-r²SCAN", "barrier_on_the_curves_eV": {"r²SCAN": 0.08}, "Marcus's_barrier_eV": {"HSE06": 0.19, "DD-r²SCAN": 0.3, "HISS": 0.29, "r²SCAN": 0.04}, "emitted_light_eV": {"HSE06": 0.71, "DD-r²SCAN": 0.89, "HISS": 0.91, "r²SCAN": 0.32}, "its_width_at_0_K_eV": {"HSE06": 0.33, "DD-r²SCAN": 0.34, "HISS": 0.35}, "absorbed_light_that_frees_the_carrier_eV": {"HSE06": 1.89, "DD-r²SCAN": 2.08, "HISS": 2.19, "r²SCAN": 1.33}, "direct_multiphonon_cross_section_at_300_K_cm²": {"HSE06": 6.1e-17, "DD-r²SCAN": 3e-18, "HISS": 3.1e-18, "r²SCAN": 5.2e-15}, "its_range_among_the_hybrids_in_decades": 1.3, "in_HSE06": {"coupling_eV_per_u½Å": 0.031, "coupling_taken_at": "As_N–As_N(+1)", "Sommerfeld_factor_at_300_K": 1.0, "coefficient_at_300_K_cm³_per_s": 6.1e-10, "cross_section_cm²": {"150 K": 3e-17, "450 K": 1.3e-16}, "its_activation_energy_near_300_K_eV": 0.04}}, "agreement_between_methods": {"the_level_lies": {"in the gap's lower half": "HSE06, DD-r²SCAN, HISS and r²SCAN"}, "the_lower_barrier_on_the_curves_is": {"the hole's": "HSE06, DD-r²SCAN, HISS and r²SCAN"}, "the_electron's_capture_is": {"inverted": "HSE06, DD-r²SCAN, HISS and r²SCAN"}, "the_hole's_capture_is": {"inverted": "HSE06, DD-r²SCAN, HISS and r²SCAN"}, "range_of_λ_among_the_hybrids_as_percent_of_its_mean": 8}, "atoms_in_HSE06": {"orbital_that_takes_the_carrier": "By Löwdin's projections at x = 0.5 and one k-point, which can make like atoms differ, it has 26% on As2 (mostly p), 26% on As1 (mostly p), 6% on Ga4 (mostly p), 5% on Ga7 (mostly p) and 5% on Ga6 (mostly p), and 5% on the half of the atoms that is furthest from the defect.", "bonds_and_near_distances_that_change_most_Å_from_+1_to_0": ["As1–As2 3.00 → 3.30", "Ga7–As2 2.340 → 2.246", "Ga6–As1 2.338 → 2.245", "Ga4–N4 1.869 → 1.906", "Ga4–N3 1.870 → 1.905", "Ga4–As1 2.294 → 2.259", "Ga4–As2 2.293 → 2.259"], "columns": "atom | place at x = 0, in Å from the defect's middle | move to x = 1, in Å | moments at x = 0 and 1, in μB | Bader charges likewise", "nearest_atoms": ["As1 | -1.50 0.00 0.00 | -0.15 0.03 0.03 | 0.25 0.00 | -0.87 -1.02", "As2 | 1.50 0.00 0.00 | 0.15 0.03 0.03 | 0.25 0.00 | -0.87 -1.02", "Ga1 | -1.58 -2.13 0.82 | -0.01 0.03 -0.01 | 0.01 0.00 | 1.52 1.50", "Ga2 | 1.56 -2.13 0.83 | 0.01 0.03 -0.02 | 0.01 0.00 | 1.52 1.50", "Ga3 | 1.57 0.04 -2.29 | 0.01 0.00 0.05 | 0.01 0.00 | 1.54 1.52", "Ga4 | 0.00 1.40 1.03 | 0.00 -0.13 -0.09 | 0.07 0.00 | 1.30 1.27", "Ga5 | -1.59 0.04 -2.29 | -0.01 0.00 0.04 | 0.01 0.00 | 1.54 1.52", "Ga6 | -3.41 1.09 0.80 | -0.07 -0.01 -0.01 | 0.07 0.00 | 1.51 1.48", "Ga7 | 3.40 1.10 0.81 | 0.07 -0.01 -0.01 | 0.07 0.00 | 1.51 1.48", "N1 | 4.82 0.04 0.06 | 0.09 0.00 0.00 | 0.05 0.00 | -1.66 -1.68", "N2 | -4.83 0.03 0.05 | -0.09 0.00 0.00 | 0.05 0.00 | -1.66 -1.68", "N3 | 0.00 2.99 0.05 | 0.00 -0.03 0.01 | 0.01 0.00 | -1.66 -1.67", "N4 | -0.01 1.01 2.86 | 0.00 -0.01 -0.03 | 0.01 0.00 | -1.67 -1.68"]}, "curves_in_HSE06": {"columns": "x | Q in u½Å | the cell's energy in eV above its own minimum, of As_N–As_N(+1) | of As_N–As_N(0). Brackets mark a point that the curve leaves out, as one charge's electrons are changing their state there or before it, and a dash one that wasn't obtained.", "points": ["-2.33 | -6.59 | 2.626 | (5.137)", "-1.76 | -4.98 | 1.423 | (3.775)", "-1.18 | -3.35 | 0.615 | 2.377", "-0.59 | -1.66 | 0.146 | 1.252", "0.00 | 0.00 | 0.000 | 0.495", "0.25 | 0.71 | 0.025 | 0.278", "0.50 | 1.41 | 0.101 | 0.124", "0.75 | 2.12 | 0.225 | 0.031", "1.00 | 2.83 | 0.397 | 0.000", "1.53 | 4.33 | 0.918 | 0.141", "2.09 | 5.92 | (1.692) | 0.605", "2.65 | 7.51 | (2.662) | 1.409", "3.23 | 9.13 | – | 2.613"]}, "host_crystal": {"primitive_cell_Å": ["3.1839 0.0000 0.0000", "-1.5920 2.7574 0.0000", "0.0000 0.0000 5.1846"], "supercell_matrix": [[3, -1, 1], [-2, -3, 2], [1, -2, -2]], "nearest_image_Å": 12.6, "means_over_directions_in_r²SCAN": {"optical_permittivity": 5.43, "static_permittivity": 9.95, "mean_longitudinal_optical_phonon_meV": 91}, "masses_of_one_band_and_valley_in_HSE06": {"electron": {"density_of_states": 0.2, "harmonic_mean": 0.2}, "hole": {"density_of_states": 1.4, "harmonic_mean": 0.51}}}, "run_times": ["HSE06 relaxation and search for lower electronic states in our DFT code, 3 runs (156 atoms): 20 to 28 s each on one H100.", "HSE06 in our DFT code: both charges' relaxations, the points of both curves, and the searches for lower electronic states (156 atoms): 177 s on one H100.", "HSE06 relaxation of the perfect supercell, and band edges in the primitive cell, in our DFT code (156 atoms): 19 s on one H200.", "HSE06 electron–phonon couplings with the band edges in our DFT code (156 atoms): 119 s on one H100.", "DD-r²SCAN in our DFT code: both charges' relaxations, the points of both curves, and the searches for lower electronic states (156 atoms): 217 s on one H100.", "DD-r²SCAN relaxation of the perfect supercell, and band edges in the primitive cell, in our DFT code (156 atoms): 17 s on one H200.", "HISS in our DFT code: both charges' relaxations, the points of both curves, and the searches for lower electronic states (156 atoms): 213 s on one H100.", "HISS relaxation of the perfect supercell, and band edges in the primitive cell, in our DFT code (156 atoms): 28 s on one H200.", "r²SCAN in our DFT code: both charges' relaxations, the points of both curves, and the searches for lower electronic states (156 atoms): 924 s on 32 vCPUs (AMD EPYC 9755).", "r²SCAN relaxation of the perfect supercell, and band edges in the primitive cell, in our DFT code (156 atoms): 12 s on one H200."]}